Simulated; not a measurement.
{"formula": "GeS2", "space_group": "I-42d", "property": "point defect", "of": {"defect": "F on S's site"}, "method": {"name": "DD-RSH-CAM supercell at one k-point, with the atoms held where r²SCAN left them after a search in PBEsol, and corrected for its size", "program": "VASP 6.6.1, with our DFT code for the band gap and the permittivities, and pydefect 0.10.1 for the correction", "known_error": "Seventeen donors' levels were 0.19 eV from measured ones on average, but the six deeper than 0.1 eV were 0.4 off and the worst 1.7."}, "notes": ["Charges from +1 to −1 were calculated, in a supercell of 48 atoms whose images lie 11.4 Å apart. There, at one mean-value k-point, away from Γ, VASP relaxed eight defect structures with PBEsol, and then, with r²SCAN, the best at each charge that the defect held. A relaxation stops, often at its first step in the second functional, once it is predicted to gain under 4 meV more in the first or 8 meV in the second, and that gain is counted. One that runs out of steps may have up to 50 meV left. The size correction (after Kumagai and Oba) uses a static permittivity of 7.5 to 9.0 by axis.", "Only the nearest neighbours are listed, so longer bonds may be left out.", "The remaining notes are on the crystal's structure and ground state.", "The measured crystal that matches it was made under high pressure, and may be only metastable at normal pressure.", "A real form can lie above another if it is made at high pressure or temperature. DFT can also misrank two forms, as r²SCAN puts rutile above anatase, and hcp Co above bcc.", "The gap in r²SCAN is typically 20 to 30% too narrow, by our tests."], "caution": "Some of these results are doubtful; see the notes after them.", "structure": {"cell": {"a": 5.676, "c": 9.018}, "sites": [["Ge", "4a", 0, 0, 0], ["S", "8d", 0.2283, 0.25, 0.125]], "relaxed_in": "r²SCAN", "starting_structure": "a measured one from the Crystallography Open Database"}, "values": {"host_band_gap_eV": 4.43, "stable_charges": [1, 0, -1], "transition_levels": [{"charges": "+1/0", "above_valence_band_eV": 2.24, "below_conduction_band_eV": 2.18}, {"charges": "0/-1", "above_valence_band_eV": 2.46, "below_conduction_band_eV": 1.97}]}, "ground_state": {"method": "r²SCAN", "program": "our DFT code", "energy_above_hull_meV_per_atom": 7, "magnetic_order": "none"}, "notes_on_the_results": {"notes": ["VASP then ran DD-RSH-CAM on three of the defect's structures and on the perfect cell, with the atoms held. Those are the states that were stable in r²SCAN or might become so, and the hybrid hasn't tested any other charge. The valence-band top is the perfect cell's highest level, moved by r²SCAN's step from its k-point to the true top, and the gap of 4.4 eV is DD-RSH-CAM's by our DFT code. DD-RSH-CAM's share of exact exchange falls from 100% at short range to 19% at long range, which is the inverse of the crystal's electronic permittivity, and is half way between at 0.4 Å.", "As the Fermi level rises through the gap, the defect's charge goes from +1 to 0, then −1. (+1/0) lies 2.24 eV above the valence-band top and 2.18 eV below the conduction-band bottom. (0/−1) lies 2.46 eV above the valence-band top and 1.97 eV below the conduction-band bottom.", "Counting from the valence-band top, the study from r²SCAN's energies, in HSE06's gap of 3.7 eV, has (+1/0) at 1.81 eV; (0/−1) at 1.98 eV. That puts (+1/0) 1.89 eV and (0/−1) 1.72 eV below HSE06's conduction-band bottom.", "At a charge of +1, it has 2 Ge at 1.99 Å, where S had 2 Ge at 2.23 Å, and lies 0.8 Å off the site. At a charge of 0, with one unpaired electron and 65% of the atoms' spin on one Ge and one S, it has 1 Ge at 1.79 Å, where S had 2 Ge at 2.23 Å (of which 1 Ge is now 2.62 Å away), and lies 0.7 Å off the site. At a charge of −1, it has 1 Ge at 1.77 Å, where S had 2 Ge at 2.23 Å (of which 1 Ge is now 2.76 Å away), and lies 1.0 Å off the site.", "At a charge of −1, DD-RSH-CAM leaves a force of 1.3 eV/Å, net of any in the perfect cell, on an atom, so that state might gain up to some tenths of an eV by relaxing.", "The charge 0 is stable by only 0.11 eV, which is within this method's error, so it may not be stable at all.", "The remaining notes are on the crystal's structure and ground state.", "Its volume ends 6% larger than in the measured structure from which it began, which is beyond the usual error.", "The crystal lies 7 meV per atom above another structure of this formula, a measured one (COD 2106673) in space group P2_1/c, whose strongest bonds, judged by their lengths, form layers."]}, "run_times": {"this_property": ["Our DFT code, r²SCAN DFPT permittivity and Born charges with their ground state (6 atoms, 75 k-points, further k-points of its own for the field's response): 9 s on 4 vCPUs (AMD EPYC).", "Our DFT code, RPA@r²SCAN dielectric matrix at one q-point with its ground state (6 atoms, 4 k-points, 1,304 empty bands, 150 eV screening cutoff): 12 s on 16 vCPUs (AMD EPYC).", "Our DFT code, DD-RSH-CAM single point (6 atoms, 75 k-points): 20 s on 16 vCPUs (AMD EPYC).", "Our DFT code, DD-RSH-CAM's screened stand-in single point with band energies (6 atoms, 75 k-points, bands at 7 k-points): 49 s on 16 vCPUs (AMD EPYC).", "Our DFT code, r²SCAN single point (6 atoms, 75 k-points): 5 s on 4 vCPUs (AMD EPYC).", "Our DFT code, HSE06 single point with band energies (6 atoms, 75 k-points, bands at 7 k-points): 40 s on 16 vCPUs (AMD EPYC).", "Our DFT code, r²SCAN single point with band energies (6 atoms, 5×5×5 k-mesh, bands at 4 k-points): 6 s on 4 vCPUs (AMD EPYC).", "Our DFT code, r²SCAN DFPT Γ-point phonons, permittivity and Born charges with their ground state (6 atoms, 75 k-points, further k-points of its own for the field's response): 14 s on 16 vCPUs (AMD EPYC).", "pydefect, finite-size charge corrections, 9 runs: 1 to 2 s each on 4 vCPUs (AMD EPYC), summing to 15 s.", "Its runs, timed or not, include those on the perfect crystal, and the semilocal search for the defect's structures."]}}